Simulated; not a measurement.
{"film": "amorphous InGaZnO₄", "defect": "an oxygen vacancy", "method": "Plane-wave PAW DFT in VASP 6.6.1, with the potentials In_d, Ga_d_GW, Zn, O and H, at 450 eV, in a periodic amorphous cell of about 72 metal atoms, made self-consistent at the one k-point (¼, ¼, ¼). Each run begins with a rough one in PBEsol, which in a charged cell gives a BRMIX warning, as it starts from neutral atoms. Every run is a single point at a structure that r²SCAN relaxed in our DFT code, in a cell that a learned potential had quenched. A defect's structure is a minimum from a search about one site. It needn't be the lowest there, nor its charge the stable one. The cell has one defect for about 100 O, and a uniform background cancels any charge. Its O are matched to the perfect film's by the least movement, which also names any vacant site, and a distance from the defect is from the nearest of that site and its H. r²SCAN and LAK are meta-GGAs, and HSE06 is a screened hybrid. A hyperfine coupling, as ESR or ENDOR sees it, is between the cell's one unpaired electron and a nucleus, with the atoms at rest, scalar relativity and no spin–orbit coupling. It has an isotropic (Fermi contact) part and a dipolar one, and its principal values include both. The core's polarisation is included for O, and left out for the metals. The nuclear g-factors are 5.586 for ¹H, −0.758 for ¹⁷O, 1.231 for ¹¹⁵In, 1.344 for ⁶⁹Ga and 0.350 for ⁶⁷Zn, from PySCF's table. An atom's spin is that within its own sphere, so the atoms' spins add up to less than one, and H's small sphere holds only about 37% of a neutral H atom's. The spread is the share of the atoms over which the spin lies, by the participation ratio of their spins' sizes. The pattern's standard deviation is that in field of all the ESR lines together, resolved splittings included, from the couplings of all the cell's In, Ga and H, taken as those isotopes, over all directions, at a g of 2 and in a much greater field. It isn't one line's width, and where one nucleus gives most of it, ESR may see separate lines. In, Ga and Zn count as bonded to O within 2.65, 2.35 and 2.5 Å, and to H within 2.45, 2.2 and 2.25, and H to O within 1.3.", "film's_making": "The film is modelled by 8 cubic, periodic and stoichiometric cells of 168 atoms, with no surface and no hydrogen of their own. A learned potential cooled each from a melt, at 10 K/ps from 1,900 to 700 K, at no pressure. r²SCAN relaxed the cells to zero pressure, though a cube keeps a shear stress of about 1 GPa, and aged them: it put a vacancy (neutral, and +2) or a proton at each O, or a hydride beside each metal atom, relaxed, undid that and relaxed again, and kept any form that was over 0.04 eV lower with no O–O or metal–metal bond. A wider search can still find lower ones. A sputtered or ALD film isn't made so, and its structure may differ.", "known_errors": "Such a form is almost never the stable one, and many sites have none. Of about 2,100, 99% lay over the mean of the two neighbouring charges in HSE06, and a neutral H atom by 1.7 to 3.2 eV. In eight small radicals in r²SCAN, each element's largest principal values were on average within 3% of those of PySCF with all electrons. In another, whose spin lies in a p orbital of O, r²SCAN's isotropic part there was 50% too large, and HSE06's 4%. At a Zn with spin in its d shell, the core's term that is left out can exceed the isotropic coupling. In six defects' cells in r²SCAN, four k-points moved the largest isotropic coupling by at most 3%, though in three the gap closed, so a larger cell, which wasn't tried, might not hold the electron so. LAK's and HSE06's values are at r²SCAN's structure, and would differ at their own. No second code has repeated a film.", "lab_check": "Against the largest principal values at ten nuclei, of interstitial Zn in ZnSe, H in CaF₂, muonium in MgO and the radicals ZnH, GaO and InO, HSE06's median miss was 5%, with eight within 30%, which passes our bars of 15% and three quarters. r²SCAN's was 5%, and LAK's 6%. But the only Ga and In among them, in GaO and InO, were 46 and 68% too small in HSE06, 30 and 44% in r²SCAN, and 10 and 12% in LAK. We found no measured coupling of a vacancy, or in a film.", "series": "Hyperfine couplings: oxygen vacancies in amorphous InGaZnO₄", "cell": {"name": "cell 2, site 83", "atoms_with_no_defect": "In24 Ga24 Zn24 O96", "side_Å": 12.93, "film's_density_g/cm³": 5.84}, "charge": "+1", "metals_about_the_vacant_site_in_the_perfect_film": "InGaZn2", "atoms_within_4_Å_of_the_defect_or_described_below,_by_their_numbers_in_this_cell,_xyz_in_Å": "the vacant site: 0.00 0.00 0.00; Ga 42: -0.41 0.92 1.63; Zn 63: -1.54 1.34 -1.04; In 2: 1.05 -2.07 0.57; O 103: 2.31 -0.66 -0.18; Zn 50: 1.60 0.57 -1.73; O 110: -0.22 0.86 -2.39; O 97: -1.12 2.38 0.69; O 129: 1.66 2.25 -0.78; O 104: 1.27 1.19 2.32; O 157: -2.74 -0.23 -1.11; O 73: -0.57 -2.19 1.95; O 164: 0.02 -3.12 -1.05; O 96: -1.35 0.82 3.22; In 19: -2.04 -2.34 -1.82; O 124: 1.99 -1.62 2.56; In 12: 2.54 2.49 1.11; O 109: -0.77 -1.68 -3.34; O 78: 2.33 -0.89 -2.92; O 154: -2.93 -2.56 0.07; In 3: 0.01 3.88 -0.63; In 23: 1.07 -2.54 -2.81; Zn 48: -2.45 3.50 1.69", "about_this_form": ["In r²SCAN this form's highest filled level lies over the conduction edge or within 0.6 eV of it, so in a larger cell the band may take its electrons."], "electrons": "one more than O²⁻, OH⁻, H⁻ and H₂ need", "energy_over_the_mean_of_the_two_neighbouring_charges'_forms_in_HSE06_in_dft,_which_is_positive_if_this_form_is_never_the_stable_one_eV": 0.3, "spin's_spread": {"r²SCAN": 0.034, "LAK": 0.032, "HSE06": 0.027}, "atom_with_the_most_spin_in_its_sphere": {"r²SCAN": "Ga 42", "LAK": "Ga 42", "HSE06": "Ga 42"}, "nuclei,_which_are_any_H_and_the_atoms_with_the_most_spin_or_contact_density": [{"nucleus": "⁶⁹Ga of atom 42", "neighbours": "O at 1.84, 1.84 and 1.88 Å; nearest metal Zn at 2.93 Å", "from_the_defect_Å": 1.91, "in_the_perfect_film": "O at 1.85, 1.85, 1.85 and 1.86 Å; nearest metal Zn at 2.82 Å", "moved_from_there_Å": 0.25, "spin_in_s,_p_and_d": {"r²SCAN": "0.122 0.110 0.003", "LAK": "0.128 0.110 0.002", "HSE06": "0.127 0.113 0.006"}, "isotropic_coupling_MHz": {"r²SCAN": 2377, "LAK": 2521, "HSE06": 2453}, "principal_values_MHz": {"r²SCAN": [2308, 2308, 2515], "LAK": [2446, 2446, 2671], "HSE06": [2380, 2381, 2598]}}, {"nucleus": "¹⁷O of atom 97", "neighbours_(and_how_many_O_each_metal_has)": "Ga at 1.88 Å (3 O), Zn at 2.00 Å (4 O), Zn at 2.07 Å (4 O), In at 2.29 Å (6 O)", "from_the_defect_Å": 2.72, "in_the_perfect_film": "Ga at 1.85 Å (4 O), Zn at 1.97 Å (4 O), Zn at 2.11 Å (5 O), In at 2.24 Å (6 O)", "moved_from_there_Å": 0.11, "spin_in_s,_p_and_d": {"r²SCAN": "0.010 0.057 0.000", "LAK": "0.010 0.062 0.000", "HSE06": "0.011 0.057 0.000"}, "isotropic_coupling_MHz": {"r²SCAN": -95, "LAK": -95, "HSE06": -98}, "principal_values_MHz": {"r²SCAN": [-83, -84, -118], "LAK": [-84, -84, -118], "HSE06": [-86, -87, -122]}}, {"nucleus": "¹⁷O of atom 104", "neighbours_(and_how_many_O_each_metal_has)": "Ga at 1.84 Å (3 O), Ga at 1.86 Å (4 O), In at 2.18 Å (6 O)", "from_the_defect_Å": 2.9, "in_the_perfect_film": "Ga at 1.85 Å (4 O), Ga at 1.87 Å (4 O), In at 2.19 Å (6 O), Zn at 2.40 Å (4 O)", "moved_from_there_Å": 0.25, "spin_in_s,_p_and_d": {"r²SCAN": "0.005 0.052 0.000", "LAK": "0.005 0.056 0.000", "HSE06": "0.006 0.051 0.000"}, "isotropic_coupling_MHz": {"r²SCAN": -46.0, "LAK": -48.2, "HSE06": -47.3}, "principal_values_MHz": {"r²SCAN": [-35.1, -35.3, -67.6], "LAK": [-37.2, -37.6, -69.8], "HSE06": [-36.4, -36.6, -68.9]}}, {"nucleus": "¹¹⁵In of atom 2", "neighbours": "O at 2.04, 2.13, 2.19, 2.20 and 2.24 Å; nearest metal Ga at 3.13 Å", "from_the_defect_Å": 2.39, "in_the_perfect_film": "O at 2.16, 2.16, 2.17, 2.21, 2.22 and 2.23 Å; nearest metal Zn at 3.10 Å", "moved_from_there_Å": 0.23, "spin_in_s,_p_and_d": {"r²SCAN": "0.006 0.003 0.003", "LAK": "0.004 0.001 0.003", "HSE06": "0.006 0.004 0.003"}, "isotropic_coupling_MHz": {"r²SCAN": 175, "LAK": 119, "HSE06": 177}, "principal_values_MHz": {"r²SCAN": [169, 170, 187], "LAK": [113, 114, 132], "HSE06": [170, 170, 192]}}, {"nucleus": "⁶⁷Zn of atom 48", "neighbours": "O at 1.99, 1.99, 1.99 and 2.00 Å; nearest metal Zn at 2.81 Å", "from_the_defect_Å": 4.59, "in_the_perfect_film": "O at 1.97, 1.97, 1.97 and 2.00 Å; nearest metal Zn at 2.84 Å", "moved_from_there_Å": 0.11, "spin_in_s,_p_and_d": {"r²SCAN": "0.004 0.003 0.001", "LAK": "0.004 0.003 0.001", "HSE06": "0.004 0.003 0.001"}, "isotropic_coupling_MHz": {"r²SCAN": 20.3, "LAK": 18.4, "HSE06": 18.8}, "principal_values_MHz": {"r²SCAN": [19.5, 19.7, 21.7], "LAK": [17.6, 17.8, 19.9], "HSE06": [18.0, 18.1, 20.1]}}, {"nucleus": "¹¹⁵In of atom 3", "neighbours": "O at 2.10, 2.14, 2.20, 2.28, 2.29 and 2.32 Å; nearest metal Zn at 3.01 Å", "from_the_defect_Å": 3.93, "in_the_perfect_film": "O at 2.09, 2.12, 2.14, 2.24, 2.28 and 2.60 Å; nearest metal Zn at 3.12 Å", "moved_from_there_Å": 0.19, "spin_in_s,_p_and_d": {"r²SCAN": "0.003 0.001 0.000", "LAK": "0.002 0.001 0.000", "HSE06": "0.003 0.001 0.000"}, "isotropic_coupling_MHz": {"r²SCAN": 84.4, "LAK": 64.8, "HSE06": 76.5}, "principal_values_MHz": {"r²SCAN": [82.4, 82.7, 88.1], "LAK": [62.7, 63.1, 68.4], "HSE06": [74.4, 74.6, 80.4]}}], "ESR_pattern's_standard_deviation_mT": {"whole": {"r²SCAN": 97.8, "LAK": 102.1, "HSE06": 100.5}, "without_the_nucleus_that_adds_most": {"r²SCAN": 23.1, "LAK": 16.6, "HSE06": 21.8}}, "run_times": ["r²SCAN single point with spin, and hyperfine couplings, in VASP (167 atoms): 2,753 s on 16 vCPUs (AMD EPYC).", "LAK single point with spin, and hyperfine couplings, in VASP (167 atoms): 3,449 s on 16 vCPUs (Intel Xeon).", "HSE06 single point with spin, and hyperfine couplings, in VASP (167 atoms): 3,388 s on 32 vCPUs (Intel Xeon)."]}